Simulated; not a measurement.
{"film": "Mo", "face": "Mo(110)", "precursor": "MoO2F2", "co_reactants": ["AlH3(N(CH3)3)"], "about": "A calculated cycle of thermal atomic layer deposition (ALD), in growth on one face of the film itself, so it says nothing of nucleation on another material. Its values are calculated, and use a measurement only where they say so. The precursor and the process may never have been tried, and volatility wasn't calculated. * marks an adsorbed species, (g) a gas and (s) a solid. Formulas show which atoms are joined, and no multiple bonds.", "caveat": "In rev-vdW-DF2's tests of this slab with Cl, CO and an adatom, a finer k-mesh than the energies' moved an energy of adsorption by up to 0.03 eV (1.5%), a wider cell (where the site was the same) by 0.02 eV (0.8%), and more held layers by 0.02 eV (0.9%), where the percentages are of those energies' mean size.", "series": ["Thermal ALD on Mo(110) with AlH3(N(CH3)3), in which the metal's precursor changes", "Thermal ALD on Mo(110) from MoO2F2, in which the co-reactant changes", "Thermal ALD from MoO2F2 and AlH3(N(CH3)3), in which the film or its face changes"], "conditions": "MoO2F2 at 10 Pa for 2 s, then AlH3(N(CH3)3) at 100 Pa for 10 s, each followed by 5 s in vacuum.", "method": {"slab": "The slab was cut from the crystal at rev-vdW-DF2's lattice (a = 3.149 Å), and is 6.7 Å thick, with its lowest 50% of atoms held.", "dft": "Plane-wave PAW DFT in our DFT code. Each adsorbed fragment and each step was calculated alone on a slab about 11 to 14 Å wide. Learned potentials proposed poses and paths, and rev-vdW-DF2 gave the structures and the adsorbates' harmonic vibrations. r²SCAN+rVV10, optB88-vdW and RPBE are single points on those. optB88-vdW is close kin to rev-vdW-DF2, so their agreement shows little. RPBE has no dispersion, and can leave a molecule unbound on those structures, which acts as a false barrier to its landing, so its kinetics means little for bulky precursors.", "network": "The steps were listed by rule: the loss of each ligand, the scissions of small fragments, chosen transfers of H and of ligands, and the ways to volatile products. A step outside that list may be faster. A metal complex or silane that any of our cycles doses is taken only in the pose in which it lands, even where a step makes it on the face. Some have a form that is lower by 0.2 to about 2 eV, so such a step can be far too slow. A larger ligand breaks down only by the one or two routes that a rough search with the learned potential PET-MAD found easiest, and takes H in one order. That choice matters: for one Ru precursor, adding other cycles' carbon fragments cut the growth 7 to 600 times, and the precursor's own deposition thousands of times. The co-reactant by itself runs on all this cycle's steps, which depend on the precursor's ligands, so its own deposit, and whether growth counts as self-limited, can differ greatly between cycles on one face.", "rates": "Harmonic transition-state theory, on the adsorbates' own modes less a saddle's lowest, with those under 50 cm⁻¹ raised to that, and ideal gases with their full entropy. There's no tunnelling, and equivalent paths count once. Diffusion and a molecule's landing in its adsorbed state are assumed to have no barrier. An atom joins or leaves a solid, with no barrier, as a bare adatom. On a flat face a lone one usually lies well above the solid, so the last ligand may leave more easily at a real step or island. A metal atom can also do so with one of the face's O, as at a kink, and in a further run with one halogen. Either can give etching, which may or may not be real. Where DFT's layers of a compound film's own elements, or of Al or Zn, gather into islands, atoms also pass straight between those and the solids, which can speed etching as well as growth, though a step's values are a lone adatom's. Other atoms first have to leave theirs.", "simulation": "Our own mean-field rate equations, with 15 sites a nm² and nothing fitted to measurements, ran from the clean face for up to 100 cycles. Residues can go on building up for thousands, so even a growth that isn't marked as still changing may later fall, or stop. By-products never return, one with a metal, Si or B but no C or H leaves no faster than its vapour pressure in that functional allows (where it isn't also a reactant, and the calculated solids and 100 Pa of O2 can make it up; RPBE's is often many powers of ten above the others', and can give false etching), and the face keeps its structure. In a cycle, residues stay on top and block the face, and a solid that their chemical potentials favour is only noted. The precursor was also run by itself, on the steps that all its cycles on this face share, and once more with its metal's carbides, nitrides, oxides and phosphides free to grow and one atomic layer of the film within reach. Any carbon of its own can also become graphite, with no barrier, in a third such run, and in no other. In those three its own O, and its N except on a nitride, are crowded as its other fragments are. No other solid has a surface of its own, so the model can miss the growth of an oxide that ends a real window. The cycles ended sooner only where they repeated exactly, or were very slow to integrate. Any others are marked as still changing if their deposit varied by over 5% plus 0.005 atoms a nm² in the last 30, unless they swing. A swing's mean can depend on the time steps. Bare foreign adatoms that are under 1e-20 a site name no solid, unless the face also holds islands of them, or bare carbon chains.", "crowding": "A fragment's binding weakens as in DFT's layers of it, or of one with the same two or more atoms other than H, and steeply beyond the densest, which a small cell can make too sharp for a large ligand. Any other, and NH3, is raised by the layer's spreading pressure times its van der Waals footprint, and if it's volatile by at most its binding. Any attraction in DFT's layers is left out, unless single atoms gather into islands. A gas with a calculated vapour pressure counts as volatile above 1e-4 Pa, a sharp switch that can itself start or stop the growth. Only this cycle's own layers lend their curves, so another cycle on this face may crowd the same fragment differently. A molecule that may lie on top of the layer takes almost no room, so one that evaporates slowly can pile up past a layer. A metal complex's saddle is raised as its reactants are, and any other by the mean of its two sides. There are no hydrogen bonds between unlike species, so NH3 and H2O are hindered too much. In 5678 of our rev-vdW-DF2 calculations of a fragment or a saddle in a layer of another, made after this rule was chosen, the mean rise was 0.52 eV, and 0.80 eV by this rule, whose mean error was 0.50 eV (77% of the rises' mean size). 40% of those layers were of O, CO, Cl or F, and 75% on pure metals. A full layer can jam, since a step's products need their whole size in it, which can give a false lack of growth. Growth can be very sensitive to those sizes: making one residue 7% smaller cut one cycle's a hundredfold, and giving fragments that differ only in H their own sizes, in place of one, moved some onsets by over 200 K, in several functionals alike. The model also assumes that H crowds only H, that bare metal atoms crowd only each other, that a co-reactant's own O, N, halogen, Si, B, Al or Zn species crowd only each other (but for O beside a halide or oxide precursor), and that all the rest crowd each other. In DFT's layers those groups do crowd each other. The assumption stands in for a real layer's defects and for reactions on top of it, so the groups' amounts can add up to more than a real face holds. One further run has a single group. Where a layer was calculated in two cells, and its lone fragment binds more strongly in the wider one than in the narrower, that gain is left out, as is any smaller repulsion. Once off its Al, the alane's amine is crowded with the precursor's residues, on its own layer's curve, but is raised by at most its binding."}, "checks_against_measurements": ["This model missed our pass mark against published processes (70% of each outcome right, and temperatures within 50 K, better than guessing their median and 75% in order). So did an earlier version, whose cases guided its changes. It ran at its own doses, on flat faces, and is fitted to no case, but wasn't built blind to any. Growth counted, self-limited or not, at any temperature that the paper tried, unless one foreign solid stayed favoured. The figures are rev-vdW-DF2's. Its new cases are too few for a pass. Of 6 processes that grew the metal, it grew it in 3, but all of those are just old cases with one more dose. In 6 that grew an oxide or a nitride, it grew no metal, but nothing else either. For 7 precursors, its temperatures of decomposition were a mean 219 K from the published ones (42% of the absolute temperature; +162 K with its sign), or 120 K (23%; +40 K) if their carbon can become graphite, against 85 K for guessing their median. Many of the published ones are only upper bounds, and one is disputed. On the old cases, which are no test of the changes, it grew the metal in 19 of the 24 that did (RPBE in 4, and rev-vdW-DF2 in 2 if every adsorbate crowds every other), and wrongly in 3 of the 11 that didn't. It was off by 78 K (16%; +58 K) in 18 lowest reported temperatures of growth, against 47 K for guessing, and by 267 K (50%; +255 K) in 8 of decomposition, or 126 K (24%; +37 K) with graphite, against 86 K. Temperatures outside 50 to 650 °C count as those ends, and without graphite 9 of the 15 precursors didn't decompose below 650 °C. Most of the processes that grew the metal burn the ligands of Ru, Rh or Ir, and none confirms the model's growth from a chloride, or of a silicide or an aluminide.", "Against the tabulated enthalpies of 26 whole reactions of 12 precursors (halides, carbonyls and RuO₄), for each molecule of precursor, the mean absolute error was 1.57 eV (47% of the mean size) in rev-vdW-DF2, 1.59 (47%) in r²SCAN+rVV10, 1.94 (57%) in optB88-vdW and 1.76 (52%) in RPBE. Every one was too far uphill in every method, so the methods' spread doesn't show this error. VASP repeated three of them in all but RPBE, and was a further 0.05 to 0.36 eV uphill (2% to 13% of the error). In rev-vdW-DF2, 93 differences between them of over 0.3 eV (5.1 on average) were 15% off, and 95% had the right sign. So rev-vdW-DF2 missed our pass mark (0.5 eV and 15%). For 3 that burn two precursors' ligands, the mean absolute error was 5.53 eV (8.9% of the mean size) in rev-vdW-DF2, 4.46 (7.1%) in r²SCAN+rVV10, 5.67 (9.1%) in optB88-vdW and 4.88 (7.8%) in RPBE. So rev-vdW-DF2 missed our pass mark (the same).", "Against 15 barriers of small molecules on Ru, Rh, Ir and NiAl, derived from measurements (three are those of functionals that match molecular beams, one of them RPBE), the mean absolute error was 0.41 eV (46% of the mean size) in rev-vdW-DF2, 0.50 (55%) in r²SCAN+rVV10, 0.35 (39%) in optB88-vdW and 0.16 (18%) in RPBE. On average rev-vdW-DF2 put the 7 from the gas 0.56 eV (77%) too low, the 5 splittings on the surface 0.29 eV (31%) too low and the 3 recombinations 0.28 eV (22%) too high. In rev-vdW-DF2, 29 differences between them of over 0.2 eV (0.87 on average) were 58% off, and 86% had the right sign. So rev-vdW-DF2 missed our pass mark (0.2 eV and 25%, with differences under 50% off and 85% right in sign). RPBE met it. Trends between faces are barely tested. No measured case had a halogen, a precursor or a large ligand, or was on Mo or a silicide.", "Against 9 binding energies of H, O and small molecules on Ru, Rh and Ir, derived from measurements, the mean absolute error was 0.33 eV (29% of the mean size) in rev-vdW-DF2, 0.49 (43%) in r²SCAN+rVV10, 0.33 (29%) in optB88-vdW and 0.29 (25%) in RPBE. In rev-vdW-DF2, all of them were too strong. RPBE's error is mostly that of NH₃ and two alkanes, which it binds too weakly or not at all. In rev-vdW-DF2, 7 differences between them of over 0.2 eV (0.61 on average) were 25% off, and 100% had the right sign. So rev-vdW-DF2 missed our pass mark (0.2 eV and 25%, with differences under 50% off and 85% right in sign). Trends between faces are barely tested. No measured case had a halogen, a precursor or a large ligand, or was on Mo or a compound."], "this_network": {"fragments": 114, "steps": {"with a saddle": 194, "with no saddle on their lowest proposed path": 5, "with an estimated top": 6, "dropped, since a fragment of theirs falls apart by itself": 4, "left out for want of a value": 1}, "layers": 20, "left_out": ["AlH2(N(CH3)3)* → AlH2* + N(CH3)3*"]}, "how_steps_are_given": "Each functional's list is the reaction energy and the barrier (electronic, in eV), and log10 of the rate constant per second at 200, 300 and 400 °C. All are for the bare face, and count from reactants that lie apart, so crowding changes them. A rate is the constant times each reactant's coverage, and a landing's is for one site at its dose's pressure. The bonds and the prefactor are rev-vdW-DF2's, and the prefactor goes with the electronic barrier at 300 °C. The lists of fastest steps rank only scissions, chosen transfers and desorption, and not additions or most other reverse steps, which may be faster.", "cycle": {"simulation": "rev-vdW-DF2's at 400 °C", "outcome": "the cycles deposit an excess of the co-reactant's metal, with solid Al2O3 favoured; the co-reactant by itself, from the clean face, goes on depositing its own metal", "route": "A closed route for one unit of film, which doesn't run at any useful rate. It's pieced together from the commonest steps in any of that simulation's cycles, with a preference for taking up a co-reactant and for ordinary by-products.", "net": {"reaction": "2 AlH3(N(CH3)3)(g) + MoO2F2(g) → Mo(s) + 2 AlF(g) + 4/3 N(CH3)3(g) + 2 CO(g) + 6 H2(g) + 1/3 N2(g)", "electronic energy, and free energy at 200, 300 and 400 °C with each gas at 1 bar, in eV": {"rev-vdW-DF2": [4.89, -1.51, -2.65, -3.8], "r²SCAN+rVV10": [6.04, -0.36, -1.5, -2.65], "optB88-vdW": [4.96, -1.43, -2.58, -3.73], "RPBE": [4.28, -2.11, -3.25, -4.4]}, "agreement": "The functionals agree on the sign at 300 °C, where they differ by up to 1.75 eV, or 70% of its mean size.", "by_other_methods": {"about": "Enthalpy at 298 K, partly from measurement. The gases and the solid's free atoms are in each method, in Gaussians, with rev-vdW-DF2's vibrations. The atoms condense by their elements' measured enthalpies of sublimation (CRC Handbook, 2000), and a compound forms from its elements in rev-vdW-DF2. It has no spin–orbit coupling, whose lowering of a heavy atom would put deposition further downhill. No rate or simulation uses it. Against the tabulated enthalpies of 12 reductions of gaseous halides and oxides by H₂, the mean absolute error was 0.46 eV (20% of the mean size) in ωB97M-V, 0.55 (23%) in ωB97M(2) and 0.35 (15%) in CCSD(T). So ωB97M-V missed our pass mark (0.5 eV and 15%). On the 26 reactions by which the slabs' methods were checked, the mean absolute error was 0.72 eV (21% of the mean size) in ωB97M-V, 0.85 (25%) in ωB97M(2) and 0.32 (9.4%) in CCSD(T). On the 3 that burn ligands, the mean absolute error was 1.68 eV (2.7% of the mean size) in ωB97M-V, 1.68 (2.7%) in ωB97M(2) and 0.32 (2.1%) in CCSD(T) (on the 1 that gave a value). No scored case had Rh or Ir.", "enthalpy_at_25_°C_eV": {"CCSD(T)": 2.45, "ωB97M-V": 2.22, "ωB97M(2)": 3.04}}}, "doses": [{"dose": "MoO2F2", "sum": "2 Al(s) + MoO2F2(g) + C2* → Mo(s) + 2 AlF(g) + 2 CO(g)", "steps": [{"step": "MoO2F2(g) → MoO2F2*", "rev-vdW-DF2": [-4.05, 0.0, 3.8, 3.8, 3.7], "r²SCAN+rVV10": [-4.54, 0.0, 3.8, 3.8, 3.7], "optB88-vdW": [-4.08, 0.0, 3.8, 3.8, 3.7], "RPBE": [-2.51, 0.0, 3.8, 3.8, 3.7]}, {"step": "C2* → 2 C*", "rev-vdW-DF2": [0.13, 1.78, -5.2, -2.0, 0.3], "r²SCAN+rVV10": [0.1, 1.82, -5.6, -2.3, 0.1], "optB88-vdW": [0.21, 1.78, -5.1, -1.9, 0.4], "RPBE": [0.35, 1.74, -4.7, -1.5, 0.7], "bonds_at_the_saddle": "C–C 2.06 Å", "log10_prefactor": 13.7}, {"step": "Al(s) → Al*", "times": "2", "reaction_energy_eV": {"rev-vdW-DF2": -0.53, "r²SCAN+rVV10": -0.48, "optB88-vdW": -0.6, "RPBE": -0.36}}, {"step": "MoO2F2* + Al* → MoO2F* + AlF*", "times": "2", "rev-vdW-DF2": [-0.93, 0.12, 11.3, 11.5, 11.6], "r²SCAN+rVV10": [-0.98, 0.1, 11.4, 11.6, 11.7], "optB88-vdW": [-0.93, 0.12, 11.2, 11.4, 11.6], "RPBE": [-1.11, 0.15, 10.9, 11.2, 11.4], "bonds_at_the_saddle": "Mo–F 1.95 Å, F–Al 2.73 Å", "log10_prefactor": 12.5}, {"step": "MoO2F* → MoOF* + O*", "rev-vdW-DF2": [-0.43, 0.25, 10.0, 10.4, 10.8], "r²SCAN+rVV10": [-0.43, 0.22, 10.3, 10.7, 11.0], "optB88-vdW": [-0.46, 0.22, 10.3, 10.7, 11.0], "RPBE": [-0.49, 0.2, 10.5, 10.9, 11.1], "bonds_at_the_saddle": "Mo–O 2.97 Å", "log10_prefactor": 12.6}, {"step": "MoOF* → MoF* + O*", "rev-vdW-DF2": [-0.1, 0.67, 5.5, 6.8, 7.6], "r²SCAN+rVV10": [-0.15, 0.67, 5.6, 6.8, 7.7], "optB88-vdW": [-0.11, 0.65, 5.8, 7.0, 7.9], "RPBE": [-0.21, 0.56, 6.7, 7.7, 8.5], "bonds_at_the_saddle": "Mo–O 3.62 Å", "log10_prefactor": 12.7}, {"step": "MoF* → Mo* + F*", "rev-vdW-DF2": [0.16, 0.58, 6.5, 7.6, 8.3], "r²SCAN+rVV10": [0.12, 0.62, 6.1, 7.2, 8.0], "optB88-vdW": [0.13, 0.55, 6.8, 7.8, 8.5], "RPBE": [0.41, 0.72, 5.0, 6.3, 7.3], "bonds_at_the_saddle": "Mo–F 2.80 Å", "log10_prefactor": 12.7}, {"step": "MoO2F* + F* → MoO2F2*", "rev-vdW-DF2": [0.27, 0.72, 4.7, 6.1, 7.0], "r²SCAN+rVV10": [0.36, 0.79, 3.9, 5.4, 6.5], "optB88-vdW": [0.27, 0.69, 5.0, 6.3, 7.2], "RPBE": [0.16, 0.64, 5.5, 6.7, 7.6], "bonds_at_the_saddle": "Mo–F 2.96 Å", "log10_prefactor": 12.4}, {"step": "AlF* → AlF(g)", "times": "2", "rev-vdW-DF2": [2.54, 2.54, -10.8, -6.3, -3.1], "r²SCAN+rVV10": [3.03, 3.03, -16.0, -10.6, -6.8], "optB88-vdW": [2.49, 2.49, -10.2, -5.8, -2.7], "RPBE": [2.29, 2.29, -8.2, -4.1, -1.3], "log10_prefactor": 16.0}, {"step": "C* + O* → CO*", "times": "2", "rev-vdW-DF2": [1.73, 2.56, -13.8, -9.0, -5.7], "r²SCAN+rVV10": [1.88, 2.79, -16.1, -11.0, -7.4], "optB88-vdW": [1.71, 2.54, -13.5, -8.8, -5.5], "RPBE": [1.4, 2.42, -12.3, -7.8, -4.7], "bonds_at_the_saddle": "C–O 1.88 Å", "log10_prefactor": 13.5}, {"step": "CO* → CO(g)", "times": "2", "rev-vdW-DF2": [1.97, 1.97, -4.7, -1.1, 1.4], "r²SCAN+rVV10": [2.17, 2.17, -6.7, -2.8, -0.1], "optB88-vdW": [1.91, 1.91, -4.0, -0.5, 1.8], "RPBE": [1.45, 1.45, 0.9, 3.5, 5.3], "log10_prefactor": 16.2}, {"step": "Mo* → Mo(s)", "reaction_energy_eV": {"rev-vdW-DF2": -1.12, "r²SCAN+rVV10": -1.18, "optB88-vdW": -1.03, "RPBE": -0.99}}]}, {"dose": "AlH3(N(CH3)3)", "sum": "2 AlH3(N(CH3)3)(g) → 2 Al(s) + 4/3 N(CH3)3(g) + 6 H2(g) + 1/3 N2(g) + C2*", "steps": [{"step": "AlH3(N(CH3)3)(g) → AlH3(N(CH3)3)*", "times": "2", "rev-vdW-DF2": [-3.54, 0.0, 4.9, 4.9, 4.9], "r²SCAN+rVV10": [-3.95, 0.0, 4.9, 4.9, 4.9], "optB88-vdW": [-3.43, 0.0, 4.9, 4.9, 4.9], "RPBE": [-2.6, 0.0, 4.9, 4.9, 4.9]}, {"step": "AlH3(N(CH3)3)* → AlH2(N(CH3)3)* + H*, with no saddle by assumption", "times": "2", "note": "Many starts of AlH3(N(CH3)3)* fell apart as they relaxed on the learned potential PET-MAD, so the simulation lets it split and rejoin with no saddle, beside any path that has one. DFT didn't test that.", "reaction_energy_eV": {"rev-vdW-DF2": -0.13, "r²SCAN+rVV10": -0.16, "optB88-vdW": -0.1, "RPBE": -0.16}}, {"step": "AlH2(N(CH3)3)* → AlH(N(CH3)3)* + H*", "times": "2", "note": "Its lowest proposed path had no saddle. Any further barrier is the height of a pose on that path over the lowest one. In DFT further bonds parted beyond its top.", "rev-vdW-DF2": [-0.19, 0.02, 12.8, 12.8, 12.7], "r²SCAN+rVV10": [-0.22, 0.0, 13.0, 13.0, 13.0], "optB88-vdW": [-0.16, 0.06, 12.3, 12.4, 12.4], "RPBE": [-0.2, 0.06, 12.3, 12.4, 12.4], "log10_prefactor": 12.9}, {"step": "AlH(N(CH3)3)* → Al(N(CH3)3)* + H*", "times": "2", "rev-vdW-DF2": [-0.2, 0.04, 12.9, 12.9, 12.9], "r²SCAN+rVV10": [-0.23, 0.03, 13.0, 13.0, 13.0], "optB88-vdW": [-0.18, 0.05, 12.7, 12.8, 12.8], "RPBE": [-0.21, 0.05, 12.7, 12.8, 12.8], "bonds_at_the_saddle": "Al–H 1.93 Å", "log10_prefactor": 13.3}, {"step": "Al(N(CH3)3)* → Al* + N(CH3)3*", "times": "2", "rev-vdW-DF2": [0.26, 0.94, 3.7, 5.3, 6.5], "r²SCAN+rVV10": [0.34, 1.09, 2.0, 4.0, 5.3], "optB88-vdW": [0.24, 0.91, 4.0, 5.6, 6.7], "RPBE": [0.74, 1.05, 2.5, 4.4, 5.7], "bonds_at_the_saddle": "Al–N 3.19 Å", "log10_prefactor": 13.6}, {"step": "N(CH3)3* → CH3N(CH2)CH3* + H*", "times": "2/3", "rev-vdW-DF2": [-0.74, 0.59, 7.9, 8.7, 9.3], "r²SCAN+rVV10": [-0.84, 0.62, 7.6, 8.4, 9.1], "optB88-vdW": [-0.63, 0.68, 6.9, 7.9, 8.6], "RPBE": [-0.49, 0.75, 6.2, 7.3, 8.1], "bonds_at_the_saddle": "C–H 1.49 Å", "log10_prefactor": 13.9}, {"step": "CH3N(CH2)CH3* → CH3N(CH2)CH2* + H*", "times": "2/3", "rev-vdW-DF2": [-0.5, 0.63, 7.5, 8.4, 9.1], "r²SCAN+rVV10": [-0.59, 0.65, 7.3, 8.2, 8.9], "optB88-vdW": [-0.4, 0.72, 6.5, 7.6, 8.4], "RPBE": [-0.33, 0.73, 6.4, 7.5, 8.3], "bonds_at_the_saddle": "C–H 1.45 Å", "log10_prefactor": 13.9}, {"step": "CH3N(CH2)CH2* → CH3N(CH)CH2* + H*", "times": "2/3", "rev-vdW-DF2": [-0.39, 0.61, 7.8, 8.8, 9.4], "r²SCAN+rVV10": [-0.43, 0.66, 7.3, 8.3, 9.1], "optB88-vdW": [-0.37, 0.64, 7.5, 8.5, 9.2], "RPBE": [-0.35, 0.64, 7.5, 8.5, 9.2], "bonds_at_the_saddle": "C–H 1.56 Å", "log10_prefactor": 14.1}, {"step": "N(CH3)3* → N(CH3)3(g)", "times": "4/3", "rev-vdW-DF2": [1.18, 1.18, 4.9, 6.9, 8.2], "r²SCAN+rVV10": [1.34, 1.34, 3.1, 5.4, 7.0], "optB88-vdW": [1.24, 1.24, 4.2, 6.3, 7.8], "RPBE": [0.13, 0.13, 13.0, 13.1, 13.1], "log10_prefactor": 17.2}, {"step": "CH3N(CH)CH2* → CH3N(CH)CH* + H*", "times": "2/3", "rev-vdW-DF2": [-0.37, 0.49, 9.0, 9.8, 10.3], "r²SCAN+rVV10": [-0.41, 0.5, 8.9, 9.7, 10.2], "optB88-vdW": [-0.34, 0.56, 8.3, 9.2, 9.8], "RPBE": [-0.35, 0.53, 8.7, 9.5, 10.0], "bonds_at_the_saddle": "C–H 1.52 Å", "log10_prefactor": 14.1}, {"step": "CH3N(CH)CH* → CH3NCH* + CH*", "times": "2/3", "rev-vdW-DF2": [-1.59, 0.66, 7.1, 8.3, 9.1], "r²SCAN+rVV10": [-1.81, 0.66, 7.1, 8.3, 9.1], "optB88-vdW": [-1.6, 0.65, 7.1, 8.3, 9.1], "RPBE": [-1.58, 0.74, 6.2, 7.5, 8.5], "bonds_at_the_saddle": "N–C 1.80 Å", "log10_prefactor": 14.0}, {"step": "CH3NCH* → CH3N* + CH*", "times": "2/3", "rev-vdW-DF2": [-1.0, 0.79, 5.2, 6.6, 7.6], "r²SCAN+rVV10": [-1.09, 0.85, 4.6, 6.1, 7.2], "optB88-vdW": [-1.04, 0.75, 5.6, 7.0, 7.9], "RPBE": [-1.05, 0.79, 5.2, 6.6, 7.6], "bonds_at_the_saddle": "C–N 1.96 Å", "log10_prefactor": 13.5}, {"step": "CH3N* → CH2N* + H*", "times": "2/3", "rev-vdW-DF2": [-0.17, 0.48, 8.4, 9.0, 9.5], "r²SCAN+rVV10": [-0.22, 0.47, 8.4, 9.0, 9.5], "optB88-vdW": [-0.12, 0.54, 7.6, 8.4, 9.0], "RPBE": [-0.05, 0.58, 7.2, 8.1, 8.7], "bonds_at_the_saddle": "C–H 1.56 Å", "log10_prefactor": 13.2}, {"step": "CH2N* → HCN* + H*", "times": "2/3", "rev-vdW-DF2": [-0.71, 0.38, 10.4, 10.9, 11.2], "r²SCAN+rVV10": [-0.86, 0.31, 11.2, 11.5, 11.8], "optB88-vdW": [-0.62, 0.48, 9.3, 10.0, 10.5], "RPBE": [-0.59, 0.49, 9.3, 9.9, 10.4], "bonds_at_the_saddle": "C–H 1.35 Å", "log10_prefactor": 14.2}, {"step": "HCN* → CH* + N*", "times": "2/3", "rev-vdW-DF2": [-0.62, 1.02, 2.8, 4.7, 6.0], "r²SCAN+rVV10": [-0.73, 1.05, 2.5, 4.4, 5.7], "optB88-vdW": [-0.67, 1.0, 3.1, 4.9, 6.1], "RPBE": [-0.67, 1.0, 3.0, 4.8, 6.1], "bonds_at_the_saddle": "C–N 1.87 Å", "log10_prefactor": 13.6}, {"step": "CH* → C* + H*", "rev-vdW-DF2": [-0.01, 1.11, 2.3, 4.2, 5.5], "r²SCAN+rVV10": [-0.03, 1.18, 1.5, 3.5, 4.9], "optB88-vdW": [0.04, 1.17, 1.6, 3.6, 5.0], "RPBE": [0.16, 1.24, 0.9, 3.0, 4.5], "bonds_at_the_saddle": "C–H 1.53 Å", "log10_prefactor": 13.9}, {"step": "CH* + C* → CHC*", "rev-vdW-DF2": [0.0, 1.32, -1.2, 1.3, 3.0], "r²SCAN+rVV10": [0.08, 1.4, -2.0, 0.6, 2.4], "optB88-vdW": [-0.02, 1.29, -0.8, 1.6, 3.3], "RPBE": [-0.1, 1.2, 0.1, 2.4, 3.9], "bonds_at_the_saddle": "C–C 2.05 Å", "log10_prefactor": 12.9}, {"step": "CHC* → C2* + H*", "rev-vdW-DF2": [-0.15, 1.0, 3.8, 5.5, 6.6], "r²SCAN+rVV10": [-0.21, 1.02, 3.6, 5.3, 6.5], "optB88-vdW": [-0.14, 1.05, 3.3, 5.1, 6.3], "RPBE": [-0.1, 1.05, 3.3, 5.0, 6.3], "bonds_at_the_saddle": "C–H 1.39 Å", "log10_prefactor": 14.3}, {"step": "2 N* → N2*", "times": "1/3", "rev-vdW-DF2": [1.97, 2.59, -13.7, -8.9, -5.6], "r²SCAN+rVV10": [2.1, 2.78, -15.8, -10.7, -7.0], "optB88-vdW": [2.07, 2.63, -14.1, -9.3, -5.8], "RPBE": [2.01, 2.6, -13.8, -9.0, -5.6], "bonds_at_the_saddle": "N–N 1.82 Å", "log10_prefactor": 13.8}, {"step": "N2* → N2(g)", "times": "1/3", "rev-vdW-DF2": [1.61, 1.61, -0.6, 2.4, 4.4], "r²SCAN+rVV10": [1.8, 1.8, -2.6, 0.7, 3.0], "optB88-vdW": [1.5, 1.5, 0.6, 3.3, 5.2], "RPBE": [0.78, 0.78, 8.3, 9.7, 10.6], "log10_prefactor": 16.5}, {"step": "2 H* → H2*, with no saddle by assumption", "times": "6", "note": "Many starts of H2* fell apart as they relaxed on the learned potential PET-MAD, so the simulation lets it split and rejoin with no saddle, beside any path that has one. DFT didn't test that.", "reaction_energy_eV": {"rev-vdW-DF2": 1.01, "r²SCAN+rVV10": 1.13, "optB88-vdW": 0.99, "RPBE": 0.95}}, {"step": "H2* → H2(g)", "times": "6", "rev-vdW-DF2": [0.4, 0.4, 10.5, 11.1, 11.6], "r²SCAN+rVV10": [0.49, 0.49, 9.5, 10.3, 10.9], "optB88-vdW": [0.35, 0.35, 11.0, 11.6, 11.9], "RPBE": [0.21, 0.21, 12.6, 12.8, 13.0], "log10_prefactor": 14.7}, {"step": "Al* → Al(s)", "times": "2", "reaction_energy_eV": {"rev-vdW-DF2": 0.53, "r²SCAN+rVV10": 0.48, "optB88-vdW": 0.6, "RPBE": 0.36}}]}]}, "competing_reactions": {"fastest_steps_of_each_reactant_and_ligand": {"MoO2F2*": [{"step": "MoO2F2* → MoOF2* + O*, with no saddle by assumption", "note": "Many starts of MoO2F2* fell apart as they relaxed on the learned potential PET-MAD, so the simulation lets it split and rejoin with no saddle, beside any path that has one. DFT didn't test that.", "reaction_energy_eV": {"rev-vdW-DF2": -0.38, "r²SCAN+rVV10": -0.44, "optB88-vdW": -0.4, "RPBE": -0.38}}, {"step": "MoO2F2* + Al* → MoO2F* + AlF*", "values": "as above"}, {"step": "MoO2F2* → MoOF2* + O*", "rev-vdW-DF2": [-0.38, 0.22, 10.5, 10.9, 11.2], "r²SCAN+rVV10": [-0.44, 0.19, 10.8, 11.2, 11.4], "optB88-vdW": [-0.4, 0.18, 10.9, 11.2, 11.4], "RPBE": [-0.38, 0.19, 10.8, 11.2, 11.4], "bonds_at_the_saddle": "Mo–O 2.65 Å", "log10_prefactor": 12.8}, {"step": "MoO2F2* → MoO2F2(g)", "rev-vdW-DF2": [4.05, 4.05, -24.8, -17.4, -12.2], "r²SCAN+rVV10": [4.54, 4.54, -30.0, -21.7, -15.9], "optB88-vdW": [4.08, 4.08, -25.1, -17.6, -12.4], "RPBE": [2.51, 2.51, -8.3, -3.8, -0.7], "log10_prefactor": 18.3}], "AlH3(N(CH3)3)*": [{"step": "AlH3(N(CH3)3)* → AlH2(N(CH3)3)* + H*", "rev-vdW-DF2": [-0.13, 0.08, 12.5, 12.6, 12.7], "r²SCAN+rVV10": [-0.16, 0.07, 12.6, 12.7, 12.7], "optB88-vdW": [-0.1, 0.1, 12.3, 12.4, 12.5], "RPBE": [-0.16, 0.08, 12.4, 12.5, 12.6], "bonds_at_the_saddle": "Al–H 1.90 Å", "log10_prefactor": 13.3}, {"step": "AlH3(N(CH3)3)* → AlH3* + N(CH3)3*", "rev-vdW-DF2": [0.57, 1.39, -1.0, 1.4, 3.1], "r²SCAN+rVV10": [0.66, 1.5, -2.2, 0.4, 2.3], "optB88-vdW": [0.53, 1.38, -0.9, 1.5, 3.2], "RPBE": [0.84, 1.48, -2.0, 0.6, 2.4], "bonds_at_the_saddle": "Al–N 3.16 Å", "log10_prefactor": 13.6}, {"step": "AlH3(N(CH3)3)* → AlH3(N(CH3)3)(g)", "rev-vdW-DF2": [3.54, 3.54, -19.6, -13.2, -8.7], "r²SCAN+rVV10": [3.95, 3.95, -24.0, -16.8, -11.8], "optB88-vdW": [3.43, 3.43, -18.3, -12.1, -7.8], "RPBE": [2.6, 2.6, -9.5, -4.9, -1.6], "log10_prefactor": 18.0}], "N(CH3)3*": [{"step": "N(CH3)3* → CH3N(CH2)CH3* + H*", "values": "as above"}, {"step": "N(CH3)3* → N(CH3)3(g)", "values": "as above"}, {"step": "N(CH3)3* + O* → CH3N(CH2)CH3* + OH*", "rev-vdW-DF2": [0.37, 1.37, -1.1, 1.2, 2.8], "r²SCAN+rVV10": [0.33, 1.4, -1.4, 1.0, 2.6], "optB88-vdW": [0.49, 1.46, -2.0, 0.4, 2.2], "RPBE": [0.61, 1.59, -3.4, -0.7, 1.2], "bonds_at_the_saddle": "C–H 1.50 Å, H–O 1.16 Å", "log10_prefactor": 13.3}]}, "the_precursor_alone": {"about": "One dose and purge of the precursor on the clean face at 400 °C, in rev-vdW-DF2's simulation.", "gases_given_off_less_taken_up_per_nm2": {"MoO2F2(g)": -9.6, "MoOF4(g)": 4.5, "MoOF3(g)": 0.37, "MoF5(g)": 0.014}, "left_on_each_nm2": {"O*": 14}, "doubt": "For its gases to leave at 400 °C, the model's crowding has to weaken their binding: MoOF4's by at least 1.1 eV and MoOF3's by at least 1.5 eV. On a real face they may stay, or react in another way.", "one_of_its_routes": "MoO2F2(g) → 1/2 Mo(s) + 1/2 MoOF4(g) + 3/2 O*", "steps": [{"step": "MoO2F2(g) → MoO2F2*", "values": "as above"}, {"step": "MoO2F2* → MoOF2* + O*, with no saddle by assumption", "values": "as above"}, {"step": "MoOF2* → MoF2* + O*", "times": "1/2", "rev-vdW-DF2": [-0.71, 0.24, 9.9, 10.3, 10.6], "r²SCAN+rVV10": [-0.76, 0.24, 9.9, 10.4, 10.7], "optB88-vdW": [-0.73, 0.22, 10.1, 10.5, 10.8], "RPBE": [-0.63, 0.23, 10.0, 10.4, 10.7], "bonds_at_the_saddle": "Mo–O 2.72 Å", "log10_prefactor": 12.4}, {"step": "MoF2* → MoF* + F*", "times": "1/2", "rev-vdW-DF2": [0.3, 0.93, 4.0, 5.7, 6.9], "r²SCAN+rVV10": [0.25, 0.94, 3.9, 5.6, 6.8], "optB88-vdW": [0.3, 0.93, 4.0, 5.7, 7.0], "RPBE": [0.15, 0.79, 5.5, 6.9, 8.0], "bonds_at_the_saddle": "Mo–F 2.29 Å", "log10_prefactor": 13.9}, {"step": "MoF* → Mo* + F*", "times": "1/2", "values": "as above"}, {"step": "MoOF2* + F* → MoOF3*", "times": "1/2", "rev-vdW-DF2": [0.16, 0.6, 5.6, 6.7, 7.5], "r²SCAN+rVV10": [0.23, 0.61, 5.5, 6.6, 7.5], "optB88-vdW": [0.16, 0.58, 5.9, 6.9, 7.7], "RPBE": [0.0, 0.64, 5.2, 6.4, 7.2], "bonds_at_the_saddle": "Mo–F 2.38 Å", "log10_prefactor": 12.0}, {"step": "MoOF3* + F* → MoOF4*, with no saddle by assumption", "times": "1/2", "note": "Many starts of MoOF4* fell apart as they relaxed on the learned potential PET-MAD, so the simulation lets it split and rejoin with no saddle, beside any path that has one. DFT didn't test that.", "reaction_energy_eV": {"rev-vdW-DF2": 0.59, "r²SCAN+rVV10": 0.57, "optB88-vdW": 0.61, "RPBE": 0.79}}, {"step": "MoOF4* → MoOF4(g)", "times": "1/2", "rev-vdW-DF2": [3.61, 3.61, -20.1, -13.5, -8.9], "r²SCAN+rVV10": [4.19, 4.19, -26.3, -18.6, -13.3], "optB88-vdW": [3.7, 3.7, -21.1, -14.4, -9.7], "RPBE": [2.01, 2.01, -3.1, 0.5, 3.0], "log10_prefactor": 18.2}, {"step": "Mo* → Mo(s)", "times": "1/2", "values": "as above"}]}, "by_thermodynamics": {"about": "Each reactant's most favourable overall reaction by itself or with the film, whatever its rate, among the calculated solids and this network's gases, by rev-vdW-DF2's free energy at 300 °C.", "MoO2F2": {"reaction": "1/4 Mo(s) + MoO2F2(g) → 3/4 MoO2(s) + 1/2 MoOF4(g)", "electronic energy, and free energy at 200, 300 and 400 °C with each gas at 1 bar, in eV": {"rev-vdW-DF2": [-1.27, -0.66, -0.54, -0.43], "r²SCAN+rVV10": [-1.52, -0.92, -0.8, -0.68], "optB88-vdW": [-1.39, -0.78, -0.66, -0.55], "RPBE": [-0.26, 0.34, 0.46, 0.58]}, "agreement": "The functionals disagree on the sign at 300 °C, where they differ by up to 1.26 eV, or 205% of its mean size."}, "AlH3(N(CH3)3)": {"reaction": "6 Mo(s) + AlH3(N(CH3)3)(g) → 3 Mo2C(s) + AlN(s) + 6 H2(g)", "electronic energy, and free energy at 200, 300 and 400 °C with each gas at 1 bar, in eV": {"rev-vdW-DF2": [-3.46, -7.13, -7.68, -8.24], "r²SCAN+rVV10": [-3.14, -6.81, -7.36, -7.92], "optB88-vdW": [-3.39, -7.07, -7.61, -8.17], "RPBE": [-2.32, -6.0, -6.54, -7.11]}, "agreement": "The functionals agree on the sign at 300 °C, where they differ by up to 1.14 eV, or 16% of its mean size."}}, "decomposition_in_the_gas": {"method": "Single points in Gaussian bases in our DFT code, on PBE0-D3(BJ) structures, for the single steps that a search with the learned potential OrbMol-v2 found likeliest. Saddles have transition-state theory's rates, and bonds that break without one a ceiling, from rejoining at every collision. The rates are for 10 Pa of the vapour in 100 Pa of N2, and are forward ones alone, so less is lost where the products rejoin. Surfaces, chains and routes of several steps aren't counted, and can be far faster. Against 5 measured rates of silanes' and aluminium alkyls' eliminations at high pressure, the rates were off by a mean factor of 18.1 in ωB97M-V, 19.8 in PBE0-D3(BJ) and 86.0 in r²SCAN-D4. As free-energy barriers, in ωB97M-V, 8 differences between them of over 0.2 eV (0.68 on average) were 29% off, and 100% had the right sign. So ωB97M-V missed our pass mark (tenfold, with differences under 50% off and 85% right in sign). No transition metal's rate was checked, nor the slowing at low pressure. These rates aren't in the simulation.", "MoO2F2": {"fastest_at_400_°C": "MoO2F2 → MoO2F + F", "log10 of a ceiling on the calculated channels' forward rate per second at 200, 300 and 400 °C": {"ωB97M-V": [-42.4, -32.4, -25.4], "PBE0-D3(BJ)": [-42.2, -32.2, -25.2], "r²SCAN-D4": [-44.9, -34.4, -27.0], "ωB97M(2)": [-42.9, -32.7, -25.7], "CCSD(T)": [-42.1, -32.1, -25.1]}}, "AlH3(N(CH3)3)": {"fastest_at_400_°C": "AlH3(N(CH3)3) → AlH3 + N(CH3)3", "log10 of a ceiling on the calculated channels' forward rate per second at 200, 300 and 400 °C": {"ωB97M-V": [2.3, 4.2, 5.3], "PBE0-D3(BJ)": [2.3, 4.2, 5.3], "r²SCAN-D4": [2.0, 4.1, 5.2], "ωB97M(2)": [2.2, 4.2, 5.3], "CCSD(T)": [2.1, 4.1, 5.3]}}}}, "simulated_growth": {"about": "Simulated every 25 °C. Growth is the metal's atoms a nm² in the last cycle, and counts from 0.15. It's unlimited, as in chemical vapour deposition, if it's over 30 or if a dose of the precursor by itself still deposits over a quarter as much after 200 to 1,900 s of it, on the shared steps, which lack any traps or routes that this cycle's add. That deposit may then still be changing, by tenfold or more. What one reactant deposits otherwise is named at about that share, and etching is a net loss of the metal. Such rates assume an endless supply of gas. Self-limited growth needn't be saturated, since the cycle may clear the residues that stop a reactant by itself. A window is where growth is self-limited, the metal's share of the deposit is within 9 at.% of the film's, the precursor doesn't go on depositing with its residues, and no foreign solid is named. One is named only if it's favoured at the end of every dose (in unlimited growth, of the precursor's), among the elements and the incomplete set of compounds, nearly all binary, that were calculated. The face also has to hold over one atom a nm² of each of its foreign elements, even if only in whole ligands, so a solid may be favoured within a window too. Of several, the one that gains most for each of its atoms is named, though another may be more stable. All four functionals put every checked deposition from a halide, a carbonyl or RuO4 too far uphill, by about half of its enthalpy's mean size, so a lack of growth, or etching, may be false even where they agree.", "doubt": "AlF or MoO2F leaves as fast as its vapour pressure in the model allows at 475 to 550 °C in rev-vdW-DF2; 525 to 650 °C in r²SCAN+rVV10; 250 and 500 to 575 °C in optB88-vdW. That rate is an upper bound, and the pressure can be several powers of ten off, so any etching, onset or end of growth there is unsure. Near or below the simulated amounts of O*, DFT's layers rebuild the face or react, so their saturation is unsure, and a real face may go on reacting.", "rev-vdW-DF2": {"outcomes": {"50 °C": "no growth of Mo, with solid Al2O3 favoured; the co-reactant by itself, from the clean face, goes on depositing its own metal", "75 to 550 °C": "the cycles deposit an excess of the co-reactant's metal, with solid Al2O3 favoured; the co-reactant by itself, from the clean face, goes on depositing its own metal", "575 to 650 °C": "the cycles deposit an excess of the co-reactant's metal, off the film's composition, with solid Al2O3 favoured; the co-reactant by itself, from the clean face, goes on depositing its own metal"}, "°C": [100, 150, 200, 250, 300, 350, 400], "Mo in a cycle": [0, 0, 0, 0, 0, 0, 0], "Al in a cycle": [79, 72, 680, 8000, 5900, 41000, 96000], "Mo from the precursor alone": [0, 0.013, 0, 0, 0, 0, 0], "atoms from AlH3(N(CH3)3) alone, in one dose after a long exposure of the clean face": [260, 8800, 86000, 600000, 3700000, 11000000, 11000000], "still_changing_in_the_last_cycle": "50, 125 to 150, 275 to 325 and 375 to 425 °C", "at_50_°C_where_the_cycles_give_no_growth": {"left_on_each_nm2": {"Al*": 14, "H*": 14, "O*": 14, "AlF*": 4.8}, "most_limiting_step": "The face is still slowly filling with O, of which the doses remove less than they bring."}}, "r²SCAN+rVV10": {"outcomes": {"50 °C": "no growth of Mo, with solid Al2O3 favoured", "75 to 100 °C": "no growth of Mo, with solid Al2O3 favoured; the co-reactant by itself, from the clean face, goes on depositing its own metal", "125 to 600 °C": "the cycles deposit an excess of the co-reactant's metal, with solid Al2O3 favoured; the co-reactant by itself, from the clean face, goes on depositing its own metal", "625 °C": "the cycles deposit an excess of the co-reactant's metal, off the film's composition, with solid Al2O3 favoured; the co-reactant by itself, from the clean face, goes on depositing its own metal", "650 °C": "the cycles deposit an excess of the co-reactant's metal, off the film's composition, with solid AlN favoured; the co-reactant by itself, from the clean face, goes on depositing its own metal"}, "°C": [100, 150, 200, 250, 300, 350, 400], "Mo in a cycle": [0, 0, 0, 0, 0, 0, 0], "Al in a cycle": [0.11, 1.8, 22, 190, 1300, 7400, 36000], "Mo from the precursor alone": [0, 0, 0.015, 0, 0, 0, 0], "atoms from AlH3(N(CH3)3) alone, in one dose after a long exposure of the clean face": [2.7, 120, 2600, 23000, 150000, 910000, 6700000], "still_changing_in_the_last_cycle": "150 and 450 to 500 °C", "at_100_°C_where_the_cycles_give_no_growth": {"left_on_each_nm2": {"Al*": 14, "O*": 14, "H*": 14, "AlF*": 5.8}, "most_limiting_step": "The face is still slowly filling with F and O, of which the doses remove less than they bring."}}, "optB88-vdW": {"outcomes": {"50 °C": "no growth of Mo, with solid Al2O3 favoured; the co-reactant by itself, from the clean face, goes on depositing its own metal", "75 to 550 °C": "the cycles deposit an excess of the co-reactant's metal, with solid Al2O3 favoured; the co-reactant by itself, from the clean face, goes on depositing its own metal", "575 to 650 °C": "the cycles deposit an excess of the co-reactant's metal, off the film's composition, with solid Al2O3 favoured; the co-reactant by itself, from the clean face, goes on depositing its own metal"}, "°C": [100, 150, 200, 250, 300, 350, 400], "Mo in a cycle": [0, 0, 0, 0.0082, 0, 0, 0], "Al in a cycle": [38, 69, 760, 13000, 660, 1100, 500], "Mo from the precursor alone": [0, 0.007, 0.0098, 0, 0, 0, 0], "atoms from AlH3(N(CH3)3) alone, in one dose after a long exposure of the clean face": [600, 18000, 180000, 1100000, 8100000, 11000000, 11000000], "still_changing_in_the_last_cycle": "125 to 150 and 275 to 475 °C", "at_50_°C_where_the_cycles_give_no_growth": {"left_on_each_nm2": {"Al*": 14, "O*": 14, "H*": 14, "AlF*": 6.6}, "most_limiting_step": "The face is still slowly filling with O, of which the doses remove less than they bring."}}, "RPBE": {"outcomes": {"50 to 100 °C": "no growth of Mo, with solid Al2O3 favoured; the co-reactant by itself, from the clean face, goes on depositing its own metal", "125 to 650 °C": "the cycles deposit an excess of the co-reactant's metal, with solid Al2O3 favoured; the co-reactant by itself, from the clean face, goes on depositing its own metal"}, "°C": [100, 150, 200, 250, 300, 350, 400], "Mo in a cycle": [0, 0, 0, 0, 0, 0, 0], "Al in a cycle": [0.48, 5.7, 92, 900, 5600, 23000, 78000], "Mo from the precursor alone": [0.0082, 0, 0, 0, 0, 0, 0], "atoms from AlH3(N(CH3)3) alone, in one dose after a long exposure of the clean face": [15, 590, 10000, 80000, 610000, 4000000, 11000000], "still_changing_in_the_last_cycle": "50 to 75, 125 and 175 °C", "earlier_cycles_that_did_grow_where_the_last_doesn't,_if_ten_or_more": {"50 °C": 13}, "at_100_°C_where_the_cycles_give_no_growth": {"left_on_each_nm2": {"Al*": 14, "O*": 14, "AlO*": 3.6, "AlF*": 3.6}, "most_limiting_step": "The face is still slowly filling with O, of which the doses remove less than they bring."}}, "rev-vdW-DF2, if every adsorbate crowds every other": {"50 to 75 °C": "no growth of Mo", "100 to 225 °C": "no growth of Mo, with solid Al2O3 favoured", "250 to 650 °C": "no growth of Mo, with solid MoO2 favoured"}, "rev-vdW-DF2, if a metal atom can join or leave the film with one halogen, as at a kink": {"50 °C": "no growth of Mo, with solid Al2O3 favoured; the co-reactant by itself, from the clean face, goes on depositing its own metal", "75 to 550 °C": "the cycles deposit an excess of the co-reactant's metal, with solid Al2O3 favoured; the co-reactant by itself, from the clean face, goes on depositing its own metal", "575 to 650 °C": "the cycles deposit an excess of the co-reactant's metal, off the film's composition, with solid Al2O3 favoured; the co-reactant by itself, from the clean face, goes on depositing its own metal"}}, "one_simulated_cycle": {"about": "Cycle 100 of rev-vdW-DF2's simulation at 400 °C, on each nm². Only the largest amounts are given.", "doses": [{"dose": "MoO2F2", "gases_given_off_less_taken_up": {}, "left_after_its_purge": {"Al*": 14, "O*": 14, "AlO*": 5.4, "N*": 0.15}}, {"dose": "AlH3(N(CH3)3)", "gases_given_off_less_taken_up": {"H2(g)": 140000, "AlH3(N(CH3)3)(g)": -96000, "N(CH3)3(g)": 96000}, "left_after_its_purge": {"Al*": 14, "O*": 14, "AlO*": 5.4, "N*": 0.15}}]}, "simulated_window_up_to_400_°C": {"rev-vdW-DF2": "none", "r²SCAN+rVV10": "none", "optB88-vdW": "none", "RPBE": "none", "agreement": "No functional has one.", "rev-vdW-DF2, if every adsorbate crowds every other": "none", "rev-vdW-DF2, if the steps whose tops weren't found have no barrier": "none", "rev-vdW-DF2, if a metal atom can join or leave the film with one halogen, as at a kink": "none"}}